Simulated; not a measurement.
{"subject": "A step of wet etching: the Si–H bond of SiH(GeH₃)₂–H, attacked in water by water, helped by H₃PO₄, with 3 further water molecules", "context": "The cluster is a free molecule that stands for one site of SiGe, with no lattice to hold it. The etchant is met in hot phosphoric acid. Clusters and etchants are crossed systematically, so this needn't be a workable etch, and one step's rate isn't a film's etch rate.", "cluster_smiles": "[GeH3][SiH:1]([GeH3])[H:2]", "etchant_smiles": "[OH2:3].OP(O)(O)=O", "numbered_atoms": "1 is the centre, 2 leaves it, and 3 or an atom like it attacks. Protons on N, O, S and halogens are free to move, so the names are of the starting forms.", "total_charge": 0, "method": {"search": "A learned potential (OrbMol-v2), with a correction for the solvent that we fitted to DFT, searched at random for the complexes, intermediates and saddles, with protons passing directly or by way of the other molecules. It kept only paths on which the named etchant breaks the named bond, though a water may bind the centre too, and which leave the cluster's other bonds whole. So an attack by another of the molecules, on another bond or on a capping group may be faster. Most of that search ran on a quicker network that we taught to copy the potential, which then refined the lowest. All structures are closed shells, so no path by way of radicals, or of the solid's own electrons and holes, was searched.", "structures_and_vibrations": "B3LYP-D4 in PySCF, in a C-PCM continuum of water with SMD's radii (but at least 2 Å for metals), then converged the lowest candidates, followed each saddle downhill to both its ends by relaxations in short steps, and gave the vibrations, by differences of its forces. Its basis is def2-SVP on H to F, and def2-TZVP on heavier atoms without the main groups' f functions, with diffuse functions on N, chalcogens and halogens. Every structure, vibration and energy here is from DFT or beyond. ", "energies": "Final energies are single points by PySCF, in the def2-TZVPD basis with density fitting, in SMD's continuum of water at 25 °C, with SMD18's radii for Br and I and at least 2 Å for each metal. Elements past Kr have def2's scalar-relativistic core potentials, and there is no other relativity, no spin–orbit coupling and no counterpoise correction. The second continuum is C-PCM, with 1.2 times the van der Waals radii (1.32 Å for H, and at least 2.4 Å for metals) and no surface tensions. The values in a vacuum are on the same structures. There most ions with two or more negative charges don't bind their last electrons, which only the basis holds in. CCSD(T) is a composite estimate of its basis limit in a vacuum, with ωB97M-V's solvation energy added: Hartree–Fock in quadruple zeta, MP2's correlation extrapolated from triple and quadruple zeta (both by PySCF), and Psi4's DLPNO-CCSD(T) less its local MP2 in triple zeta, with its normal cut-offs, but for a tight one on pairs and looser ones on triples. The bases are jun-cc-pV(n+d)Z for H, B to F and Al to Cl, cc-pwCVnZ for the d block, and aug-cc-pwCVnZ less its highest diffuse shell for the heavier p block, with core potentials from Cu on. The d block's outer cores and the heavier p block's d shells are correlated, and other cores are frozen. On 14 small reactions of ours, the local approximation was 0.014 eV (0.6% of their mean size) from canonical CCSD(T) on average, and at most 0.04 eV (3%), and bound every complex a little too weakly.", "charges_and_bond_orders": "Charges, Wiberg's bond orders (both in intrinsic atomic orbitals) and frontier levels are ωB97M-V's in SMD. Atoms are numbered by their lines in that point's own structure, and angles are in degrees.", "free_energies": "A free energy adds to each method's energy the zero-point and thermal terms of a rigid rotor and harmonic oscillator, with Grimme's free-rotor entropy for soft modes, at 1 mol/L. Each state is the lowest arrangement that was found for it, with no symmetry number or entropy of conformers, so values are for one bond. Changes of conformer and of hydrogen bonds, the moves of protons away from an intermediate's centre or within the reactants' and products' complexes, and a metal's uptake of water are all taken to be fast.", "barriers_and_rates": "The barrier is the largest rise in free energy along the path, from the separate reactants, their complex, or any intermediate that is reached before that rise's top. B3LYP-D4, with estimated thermal terms, judges which minima off the path are so reached. But where such a minimum seemed deep enough to raise the barrier, and its way in lay within about 30 kJ/mol of that top, ωB97M-V at 25 °C settles it for all methods. Every method's barrier is along the path that is lowest by ωB97M-V, which needn't be its own lowest. Rates are Eyring's, with no tunnelling or recrossing. The continuum is that of pure water at 25 °C at every temperature, which is a rough stand-in for a hot or concentrated bath, and its own entropy is counted in the energy. Bringing molecules together costs a gas's entropy here, so a barrier from the separate reactants probably grows too fast with temperature, by roughly 15 kJ/mol in 100 K, and these rates give no reliable activation energy."}, "known_errors": "These calculations missed their check against measurements, in every method. On 31 measured rates of molecules in water, ωB97M-V's barriers are 13 kJ/mol (17%) off on average, which is over a hundredfold in rate. It orders 49 of 53 clearly different pairs of molecules' rates rightly, but its differences are about as far off as the measured ones are large. Against 19 etch rates of Si, Ge and their compounds, each taken as one site's barrier, it's 27 kJ/mol (30%) off, and orders only 16 of 21 clear pairs rightly, so it doesn't predict selectivities. Its 22 activation energies are 30 kJ/mol (51%) too low on average. No molecule tested an oxidation, fluoride's attack on Si, or any bond of Si or Ge but Si–O, and nothing tested HfO₂, ZrO₂, a low-k film or any III–V compound but AlN. For Si–Si and Si–H bonds, ωB97M-V's barriers are 4 kJ/mol (5%) off on average against five etch rates of silicon, in baths with no oxidant. Water's own path also runs in such a bath, so a barrier above water's doesn't mean that this etchant slows the step. In our own tests, three new searches in place of the one, with an earlier and less thorough way of following them up, moved 102 barriers by 4 kJ/mol (6%) on average, 13 of them by over 10, and by at most 26. Converging and vibrating the structures again in a triple-zeta basis on every atom moved 21 smaller cases' barriers by 1.2 kJ/mol (1.4%) on average, and by at most 4. The forces leave out the grid's response. Adding it, on a finer grid, moved 34 structures' free energies by 0.3 kJ/mol on average (0.4% of a typical barrier), and by at most 3.", "separate_reactants": {"about": "The zero of every level is the cluster alone at 1 mol/L, and the etchant together with its waters at 1 mol/L, each in the continuum.", "cluster": {"centre": "Si2", "centre's_charge": 0.28, "centre's_neighbours": [{"atoms": "Si2–H7", "group": "H, which leaves", "length_ang": 1.488, "bond_order": 0.96, "charge": -0.12}, {"atoms": "Si2–Ge1", "group": "GeH₃", "length_ang": 2.391, "bond_order": 1.0, "charge": 0.23, "angle_from_the_leaving_atom": 110}, {"atoms": "Si2–Ge3", "group": "GeH₃", "length_ang": 2.39, "bond_order": 1.0, "charge": 0.23, "angle_from_the_leaving_atom": 110}, {"atoms": "Si2–H8", "group": "H", "length_ang": 1.488, "bond_order": 0.96, "charge": -0.12, "angle_from_the_leaving_atom": 108}], "highest_filled_eV": -9.557, "lowest_empty_eV": 1.316}, "etchant_with_its_waters": {"molecules": "H₃PO₄ + 4 H₂O", "highest_filled_eV": -11.133}}, "mechanism": "direct: no adduct of the new group was found to lie on the path", "lowest_path_found": [{"point": "the reactants' complex", "molecules": "H₃PO₄ + Ge₂SiH₈ + 4 H₂O", "free_energy_at_25_C_kJ_per_mol": {"ωB97M-V": 25.6, "PBE0-D3(BJ)": 24.0, "r²SCAN-D4": 27.0, "LC-ωPBE-D3(BJ)": 22.7, "ωB97M-V in C-PCM": 37.3}, "energy_without_thermal_terms_by_ωB97M-V_kJ_per_mol": -29.4, "centre": "Si2", "centre's_charge": 0.28, "centre's_neighbours": [{"atoms": "Si2–H4", "group": "H, which leaves", "length_ang": 1.491, "bond_order": 0.95, "charge": -0.12}, {"atoms": "Si2–Ge1", "group": "GeH₃", "length_ang": 2.394, "bond_order": 1.0, "charge": 0.23, "angle_from_the_leaving_atom": 108}, {"atoms": "Si2–Ge3", "group": "GeH₃", "length_ang": 2.389, "bond_order": 1.0, "charge": 0.23, "angle_from_the_leaving_atom": 107}, {"atoms": "Si2–H17", "group": "H", "length_ang": 1.483, "bond_order": 0.96, "charge": -0.12, "angle_from_the_leaving_atom": 107}]}, {"point": "saddle 1", "what": "Between the two ends of its descents, Si2–O13 forms, Si2–H4 breaks, H25 moves from O9 to O12, H26 moves from O11 to H4, H27 moves from O12 to O11 and H30 moves from O13 to O10.", "unstable_mode_per_cm": "861i", "that_mode_mostly_changes": ["O11–H26", "H4–H26"], "free_energy_at_25_C_kJ_per_mol": {"ωB97M-V": 139.3, "PBE0-D3(BJ)": 127.2, "r²SCAN-D4": 120.2, "LC-ωPBE-D3(BJ)": 133.9, "ωB97M-V in C-PCM": 149.0}, "energy_without_thermal_terms_by_ωB97M-V_kJ_per_mol": 88.6, "centre": "Si2", "centre's_charge": 0.51, "centre's_neighbours": [{"atoms": "Si2–H4", "group": "H, which leaves", "length_ang": 1.722, "bond_order": 0.4, "charge": -0.22}, {"atoms": "Si2–Ge1", "group": "GeH₃", "length_ang": 2.388, "bond_order": 0.97, "charge": 0.25, "angle_from_the_leaving_atom": 85}, {"atoms": "Si2–Ge3", "group": "GeH₃", "length_ang": 2.389, "bond_order": 0.98, "charge": 0.23, "angle_from_the_leaving_atom": 88}, {"atoms": "Si2–O13", "group": "OH₂", "length_ang": 1.975, "bond_order": 0.35, "charge": -0.72, "hydrogen_bonds_accepted": 0, "angle_from_the_leaving_atom": 175}, {"atoms": "Si2–H17", "group": "H", "length_ang": 1.475, "bond_order": 0.93, "charge": -0.12, "angle_from_the_leaving_atom": 90}], "other_changing_bonds": [{"atoms": "H4–H26", "length_ang": 0.992, "bond_order": 0.39}, {"atoms": "O10–H30", "length_ang": 1.482, "bond_order": 0.21}, {"atoms": "O11–H26", "length_ang": 1.257, "bond_order": 0.4}, {"atoms": "O13–H30", "length_ang": 1.041, "bond_order": 0.62}]}, {"point": "the products' complex", "molecules": "H₃PO₄ + Ge₂SiH₈O + H₂ + 3 H₂O", "free_energy_at_25_C_kJ_per_mol": {"ωB97M-V": -24.5, "PBE0-D3(BJ)": -19.2, "r²SCAN-D4": -26.5, "LC-ωPBE-D3(BJ)": -23.7, "ωB97M-V in C-PCM": -18.6}, "energy_without_thermal_terms_by_ωB97M-V_kJ_per_mol": -55.2, "centre": "Si2", "centre's_charge": 0.74, "centre's_neighbours": [{"atoms": "Si2–H4", "group": "H₂, which leaves", "length_ang": 4.77, "bond_order": 0, "charge": -0.01}, {"atoms": "Si2–Ge1", "group": "GeH₃", "length_ang": 2.388, "bond_order": 0.98, "charge": 0.22}, {"atoms": "Si2–Ge3", "group": "GeH₃", "length_ang": 2.399, "bond_order": 0.96, "charge": 0.19}, {"atoms": "Si2–O11", "group": "OH", "length_ang": 1.68, "bond_order": 0.72, "charge": -0.87, "hydrogen_bonds_accepted": 1}, {"atoms": "Si2–H17", "group": "H", "length_ang": 1.49, "bond_order": 0.91, "charge": -0.15}], "imaginary_modes_counted_as_real_per_cm": ["37i", "8i"]}], "barrier": {"at_25_C_kJ_per_mol": {"ωB97M-V": 139.3, "PBE0-D3(BJ)": 127.2, "r²SCAN-D4": 120.2, "LC-ωPBE-D3(BJ)": 133.9, "ωB97M-V in C-PCM": 149.0}, "range_over_the_methods_kJ_per_mol": 28.8, "that_range_as_percent_of_ωB97M-V's_barrier": 21, "by_ωB97M-V_it_runs": "from the separate reactants to saddle 1", "its_parts_by_ωB97M-V_kJ_per_mol": {"energy_in_a_vacuum": 93.1, "the_continuum": -4.5, "zero_point_energy": -3.9, "thermal_enthalpy": -0.7, "minus_T_times_entropy": 55.3}, "the_same_rise_by_the_structures'_B3LYP-D4_kJ_per_mol": 138.1}, "rates": [{"celsius": 25, "barrier_by_ωB97M-V_kJ_per_mol": 139.3, "log10_of_the_rate_per_second_with_1_mol_per_L_of_etchant": {"ωB97M-V": -11.6, "PBE0-D3(BJ)": -9.5, "r²SCAN-D4": -8.3, "LC-ωPBE-D3(BJ)": -10.7, "ωB97M-V in C-PCM": -13.3}, "log10_of_the_dilute_rate_constant_from_the_separate_reactants_by_ωB97M-V_L_per_mol_s": -11.6}, {"celsius": 80, "barrier_by_ωB97M-V_kJ_per_mol": 150.2, "log10_of_the_rate_per_second_with_1_mol_per_L_of_etchant": {"ωB97M-V": -9.4, "PBE0-D3(BJ)": -7.6, "r²SCAN-D4": -6.5, "LC-ωPBE-D3(BJ)": -8.6, "ωB97M-V in C-PCM": -10.8}}, {"celsius": 160, "barrier_by_ωB97M-V_kJ_per_mol": 166.1, "log10_of_the_rate_per_second_with_1_mol_per_L_of_etchant": {"ωB97M-V": -7.1, "PBE0-D3(BJ)": -5.6, "r²SCAN-D4": -4.8, "LC-ωPBE-D3(BJ)": -6.4, "ωB97M-V in C-PCM": -8.2}}], "net_reaction": {"about": "That bond's reaction with the neutral reagent, between separate molecules in the continuum with no explicit water, each at 1 mol/L but for water, which is pure. Against eight measured equilibria, ωB97M-V's net reactions are 28 kJ/mol (109%) too favourable for the four in which HF replaces a borate's OH, and 6 (47%) off on average for the rest.", "smiles": "O + [GeH3][SiH2][GeH3] >> O[SiH]([GeH3])[GeH3] + [H][H]", "free_energy_at_25_C_kJ_per_mol": {"ωB97M-V": -44.1, "PBE0-D3(BJ)": -37.1, "r²SCAN-D4": -49.0, "LC-ωPBE-D3(BJ)": -40.0, "CCSD(T)": -42.7, "ωB97M-V in C-PCM": -51.6}, "energy_without_thermal_terms_by_ωB97M-V_kJ_per_mol": -31.4}, "other_saddles_or_held_points": {"about": "These are the structures' own B3LYP-D4 energies, with no thermal terms, above the reactants' complex. None is on the paths above.", "list": [{"between": ["the reactants' complex", "an adduct"], "is_a_saddle": true, "energy_kJ_per_mol": 123.0, "changing_bonds_ang": ["Si–O 1.86", "O–H 1.24", "O–H 1.09", "O–H 1.17", "O–H 1.36"]}, {"between": ["the products' complex", "an adduct"], "is_a_saddle": true, "energy_kJ_per_mol": 125.1, "changing_bonds_ang": ["Si–H 1.74", "H–H 1.08", "O–H 1.15", "O–H 1.44", "O–H 1.05"]}]}, "starts_in_the_search": 10212, "series": ["Si–H, with H or GeH₃ on the centre, in which what changes is the number of GeH₃ groups on the centre", "MH–H with two M′H₃ groups, in which what changes is the elements M and M′", "SiH(GeH₃)₂–H with each etchant"], "structures_ang": {"the separate cluster": ["Ge -1.961 -0.333 0.190", "Si 0.163 0.576 0.803", "Ge 1.845 -0.081 -0.761", "H -2.370 0.162 -1.212", "H -1.897 -1.874 0.157", "H -3.062 0.081 1.189", "H 0.534 0.108 2.167", "H 0.075 2.062 0.844", "H 1.973 -1.617 -0.805", "H 3.225 0.506 -0.394", "H 1.476 0.410 -2.177"], "the reactants' complex": ["Ge 0.466 -0.509 3.352", "Si -1.521 -0.572 2.019", "Ge -2.014 1.546 1.030", "H -2.670 -0.928 2.900", "O -2.436 -0.553 -2.124", "O 2.430 -0.713 -2.168", "P 1.064 -0.940 -1.433", "O 0.066 0.037 -2.148", "O 1.224 -0.457 0.059", "O 0.671 -2.371 -1.456", "O -1.947 -3.134 -1.455", "O 3.370 1.687 -1.969", "O 1.977 2.064 0.391", "H 1.295 -1.799 3.186", "H 1.361 0.689 2.983", "H 0.098 -0.372 4.846", "H -1.427 -1.624 0.977", "H -3.330 1.474 0.221", "H -0.907 2.027 0.076", "H -2.198 2.613 2.131", "H -2.409 -1.506 -1.842", "H -0.936 -0.170 -2.080", "H 2.809 0.235 -2.135", "H -2.203 -3.321 -0.539", "H 1.482 0.503 0.197", "H -2.966 -0.094 -1.454", "H -0.981 -2.923 -1.409", "H 2.913 1.991 -1.152", "H 3.058 2.275 -2.675", "H 2.457 2.195 1.225", "H 1.204 2.651 0.444"], "saddle 1": ["Ge -2.804 -1.081 -2.955", "Si -1.189 -0.462 -1.308", "Ge -1.432 -1.342 0.900", "H -2.321 0.760 -0.872", "O 1.579 0.625 3.290", "O 4.361 -0.330 0.271", "P 2.770 -0.369 0.009", "O 2.133 -1.026 1.308", "O 2.359 1.065 -0.145", "O 2.493 -1.319 -1.131", "O -1.798 2.504 0.445", "O 0.635 2.362 1.357", "O 0.148 -1.769 -1.943", "H -2.844 -0.033 -4.087", "H -2.491 -2.457 -3.580", "H -4.203 -1.140 -2.309", "H -0.189 0.582 -1.598", "H -0.982 -0.324 1.964", "H -0.649 -2.655 1.102", "H -2.931 -1.632 1.137", "H 0.877 0.252 3.845", "H 1.139 1.325 2.752", "H 4.773 -1.208 0.325", "H 1.963 -0.406 2.083", "H 1.278 1.890 0.745", "H -2.047 1.518 -0.293", "H -0.835 2.450 0.777", "H -1.852 3.291 -0.124", "H 0.992 3.256 1.474", "H 1.118 -1.611 -1.601", "H -0.052 -2.715 -1.838"], "the products' complex": ["Ge 0.733 2.997 1.240", "Si 1.351 0.787 1.902", "Ge 2.999 -0.192 0.460", "H -2.524 -1.962 2.321", "O 0.169 -2.800 1.534", "O -1.475 -2.507 -0.533", "P -1.429 -1.062 -1.150", "O -2.368 -0.945 -2.293", "O 0.087 -0.844 -1.490", "O -1.816 -0.017 -0.034", "O -0.060 -0.125 1.910", "O 0.536 1.428 -2.608", "O -1.914 1.328 -3.798", "H -0.221 3.647 2.264", "H 0.022 2.984 -0.128", "H 1.995 3.877 1.122", "H 1.904 0.821 3.286", "H 2.844 -1.728 0.428", "H 4.413 0.134 0.990", "H 2.901 0.335 -0.983", "H 0.043 -1.111 1.914", "H -0.076 -3.448 2.214", "H -0.861 -2.670 0.244", "H -2.970 -2.182 2.895", "H -1.176 0.011 0.744", "H 1.080 -3.020 1.272", "H 0.313 0.066 -1.905", "H -0.337 1.538 -3.068", "H 0.559 2.121 -1.929", "H -2.542 2.015 -3.530", "H -2.180 0.524 -3.291"]}, "run_times": ["search by a learned potential (OrbMol-v2) plus a model of solvation (31 atoms): 779 s on 32 vCPUs (AMD EPYC).", "convergence of saddles, with the descents to their ends, by B3LYP-D4 in C-PCM water, in PySCF, 3 runs (31 atoms): 1,477 to 2,295 s each on 16 vCPUs (AMD EPYC, Intel Xeon).", "relaxation of the lowest candidates by B3LYP-D4 in C-PCM water, in PySCF, 2 runs (31 atoms): 758 to 1,085 s each on 16 vCPUs (AMD EPYC, Intel Xeon).", "vibrations by B3LYP-D4 in C-PCM water, in PySCF, 3 runs (31 atoms): 1,124 to 1,652 s each on 32 vCPUs (AMD EPYC, Intel Xeon).", "def2-TZVPD single points in PySCF, in four functionals in SMD water, and in ωB97M-V also in C-PCM and a vacuum, 5 runs (31 atoms): 751 to 1,048 s each on 8 vCPUs (AMD EPYC, Intel Xeon).", "search by a learned potential (OrbMol-v2) plus a model of solvation, 3 runs (11 to 20 atoms): 15 to 636 s each on 16 vCPUs (AMD EPYC, Intel Xeon).", "relaxation of the lowest candidates by B3LYP-D4 in C-PCM water, in PySCF, 4 runs (2 to 12 atoms): 12 to 61 s each on 4 vCPUs (AMD EPYC).", "vibrations by B3LYP-D4 in C-PCM water, in PySCF, 4 runs (2 to 12 atoms): 4 to 295 s each on 4 vCPUs (AMD EPYC).", "relaxation of the lowest candidates by B3LYP-D4 in C-PCM water, in PySCF (20 atoms): 182 s on 8 vCPUs (AMD EPYC).", "vibrations by B3LYP-D4 in C-PCM water, in PySCF (20 atoms): 343 s on 16 vCPUs (AMD EPYC).", "search by a learned potential (OrbMol-v2) plus a model of solvation, 2 runs (2 to 3 atoms): 10 to 13 s each on 4 vCPUs (AMD EPYC).", "def2-TZVPD single points in PySCF, in four functionals in SMD water, and in ωB97M-V also in C-PCM and a vacuum, 5 runs (2 to 20 atoms): 5 to 464 s each on 4 vCPUs (AMD EPYC, Intel Xeon)."]}